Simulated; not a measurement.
{"film": "amorphous In–Y oxide (In:Y = 5:1)", "atoms_in_a_cell": {"In": 50, "Y": 10, "O": 90}, "method": "Plane-wave PAW calculations in our DFT code, on periodic amorphous cells of 52 to 72 metal atoms, which a learned potential quenched and r²SCAN relaxed. The other methods are single points there, and the nuclei are at rest. DD-PBE0 has 1/ε∞ of exact exchange, and HISS is a double range-separated hybrid. DD-RSH-CAM has Thomas and Fermi's range here, counting any filled outer d shells, which isn't fitted to ε(q) as the published method's is. In the gaps that share is 0.248 and that range 1.25 Å⁻¹, while for ε∞ DD-PBE0's share is 1.11 over r²SCAN's ε∞ of the cell. The structures are from the one k-point (¼, ¼, ¼), and the levels and masses from a 2×2×2 mesh that includes Γ. Permittivities are by perturbation theory, with the field on a shifted 2×2×2 mesh in r²SCAN, and at that one k-point in DD-PBE0, which lowered a hybrid's ε∞ by 1% in a cell of InGaZnO₄. The middle of the smooth cutoff is at 540 eV, or 510 in the hybrids and 570 in TASK, and the ageing's trials were at 330.", "film's_making": "The film is modelled by 6 cubic and periodic cells of 150 atoms, with no surface and no hydrogen of their own. They're fully oxidised (In at +3, Y at +3), so no cation dopes them, and they have no carriers. A learned potential cooled each from a melt, at 30 K/ps from 1,900 to 700 K, at no pressure. Its cations began mixed at random, and cells so small can't show whether they would separate. 2 more of this film's cells were dropped for beginning to crystallise. r²SCAN relaxed the cells to zero pressure, though a cube keeps a shear stress, mostly of 1 to 2 GPa, and aged them: it put a vacancy (neutral, and +2) or a proton at each O, or a hydride beside each metal atom, relaxed, undid that and relaxed again, and kept forms that were over 0.04 eV lower with no O–O or metal–metal bond. A wider search can still find lower ones. A sputtered or ALD film isn't made so, and its structure may differ.", "definitions": "The gap is from the highest filled level to the lowest empty one. The former is a localised tail state, so it isn't a Tauc gap. An edge's zero is the electrostatic potential within 0.5 Å of the O nuclei, less the free atom's, as a mean. It depends on the PAW datasets, so only changes between films in one method mean anything. Those aren't band offsets, since the zero moves with O's neighbours, as a core level does. The mass is the mean of three at the conduction band's minimum, with no carriers. The ions' part is harmonic and at fixed strain, and one soft mode can raise it greatly, so a film's is its cells' median. A metal atom is bonded to each O within 2.65 Å for In and 2.95 Å for Y. The number of atoms that a state is spread over is the inverse of the sum of their shares' squares. Bragg strength is the mean of the three largest |⟨exp(ik·r)⟩|², and crystal-like atoms are counted by Steinhardt's q₆, each for the more ordered of the cations and the anions. A cell that passed 0.35 or 25% was dropped.", "known_errors": "The following tests are of the same methods in amorphous In–Ga–Zn oxides, and not in this film. In one cell of InGaZnO₄, Γ alone gave gaps within 0.05 eV (1.1%) of this mesh's in r²SCAN, TASK, HSE06, PBE0, DD-RSH-CAM and G₀W₀, and finer meshes raised r²SCAN's ε∞ by 0.4%. G₀W₀'s gap there, at Γ, was 21% wider from HSE06 than from r²SCAN. Before any ageing, eight cells of InGaZnO₄ that were three times as large had mean gaps at Γ 11 ± 4% narrower in r²SCAN and 7 ± 2% in HSE06 than eight of 168 atoms (with standard errors). So the gap isn't converged in size, probably since a larger cell holds a deeper tail state. In r²SCAN those cells were 1.3 ± 0.8% denser, and their mean bonds 0.1 to 0.2% longer. For ten cells drawn at random across the films, r²SCAN in VASP (at 600 eV, with its own PAW datasets) gave gaps at Γ 1.2 to 2.7% narrower than our DFT code's, and pressures of 0.8 to 1.1 GPa, which our DFT code's stiffnesses turn into 0.8 to 1.2% more volume. With harder datasets, at 750 eV and Γ alone, one of them had −0.6 GPa.", "lab_check": "Measured amorphous oxides with Sn, Si or Mg were compared with the nearest of our films, or with a mean of two. Films with W, Al, Hf or any other added cation weren't checked, nor were any masses, edges or permittivities. Four densities, of In–Si and In–Sn oxides, were 7.2% off in r²SCAN (root mean square), and their changes by 60% of the measured ones, which misses our bars of 5 and 50%. In–Si's three were 5 to 9% too high and In–Sn's 4% too low, but they were measured in different ways. With no bar set, ours were 16 and 21% denser than an ALD Sn–Zn oxide and SnO₂ from solution. The peaks of nine In–O, Sn–O and Zn–O bond lengths were 0.8% off (root mean square), within our bar of 2%. Against six measured gaps of oxides with Sn or Mg, HSE06's were 17 to 45% too narrow (31% on average), which misses our bar of 15%, r²SCAN's 63% and TASK's 36%, while DD-RSH-CAM's were on average 18% too wide. HISS's and DD-PBE0's were 12 and 15% off, either way (root mean squares). No method gave the changes from film to film better than guessing none, though the papers' ways of reading a gap differ by about as much as their films do. A measured gap is an extrapolated onset, which leaves out the tail states that set these.", "cell": 5, "structure_in_r²SCAN": {"cube's_side_Å": 12.6432, "positions_Å": ["In 7.046 1.051 4.612", "In 9.869 9.877 1.936", "In 7.021 3.356 6.930", "In 0.948 2.709 10.645", "In 11.339 10.594 4.705", "In 3.974 5.002 6.760", "In 3.982 6.072 0.823", "In 7.355 2.932 10.332", "In 6.802 8.730 12.249", "In 3.723 7.561 3.760", "In 5.547 11.752 11.355", "In 3.751 0.367 2.723", "In 8.252 4.306 3.382", "In 0.498 7.051 5.755", "In 2.288 4.822 3.885", "In 8.380 12.518 11.914", "In 10.192 1.920 6.011", "In 6.903 7.689 2.567", "In 5.016 10.500 4.531", "In 3.735 11.123 8.219", "In 6.566 1.980 1.168", "In 3.595 2.992 12.554", "In 2.610 5.446 9.993", "In 9.132 5.824 10.046", "In 10.354 5.073 6.506", "In 12.259 6.378 9.474", "In 1.070 3.716 7.162", "In 11.408 0.435 11.979", "In 8.463 10.966 5.762", "In 6.515 0.371 8.386", "In 0.849 2.527 1.602", "In 9.596 9.764 11.118", "In 10.302 7.119 0.253", "In 0.270 8.094 2.591", "In 0.713 5.444 0.226", "In 0.615 1.207 4.631", "In 0.548 0.403 8.132", "In 2.266 12.406 11.678", "In 10.182 11.665 8.495", "In 3.740 8.104 7.274", "In 0.564 11.877 1.824", "In 6.142 6.439 9.089", "In 9.821 8.368 7.478", "In 10.037 7.498 4.243", "In 3.843 1.950 9.337", "In 10.716 2.894 9.016", "In 3.450 10.001 1.453", "In 5.136 3.583 3.466", "In 7.043 11.457 2.126", "In 6.994 5.093 0.090", "Y 10.066 3.454 0.072", "Y 11.410 3.921 3.657", "Y 0.424 9.373 12.110", "Y 3.758 8.654 10.899", "Y 7.146 9.517 8.810", "Y 0.683 9.450 8.419", "Y 2.078 10.577 5.416", "Y 3.850 1.498 5.986", "Y 6.871 7.285 5.978", "Y 9.971 0.813 2.474", "O 7.617 9.364 1.599", "O 1.799 11.357 7.510", "O 9.251 6.854 6.108", "O 9.707 3.135 2.334", "O 1.506 1.559 6.439", "O 7.557 3.043 12.382", "O 5.539 11.101 9.314", "O 4.957 4.562 12.438", "O 10.884 6.226 11.096", "O 4.185 0.715 11.174", "O 11.802 3.510 6.197", "O 1.608 6.861 3.660", "O 9.031 3.059 7.481", "O 6.657 4.021 2.077", "O 3.245 3.233 7.662", "O 3.058 3.450 10.545", "O 9.050 5.411 0.547", "O 7.265 0.765 10.334", "O 8.698 7.926 11.720", "O 0.165 2.643 8.708", "O 3.014 9.218 8.931", "O 4.020 6.210 8.640", "O 5.001 11.219 2.485", "O 9.445 9.624 4.088", "O 7.106 5.183 10.490", "O 0.264 11.705 12.280", "O 4.971 9.945 12.393", "O 6.180 6.945 0.767", "O 3.756 3.641 5.036", "O 3.186 9.594 3.756", "O 3.459 12.231 4.822", "O 7.563 10.536 11.212", "O 8.046 11.689 7.827", "O 6.304 1.376 6.521", "O 12.210 11.296 8.904", "O 9.507 9.664 9.089", "O 6.883 11.454 4.433", "O 4.232 10.081 6.439", "O 7.907 9.145 6.649", "O 4.311 0.464 7.948", "O 0.912 3.326 3.594", "O 1.743 8.562 6.526", "O 5.806 8.076 7.718", "O 11.518 5.980 4.736", "O 5.824 8.397 4.176", "O 6.219 5.266 7.113", "O 10.907 0.948 7.836", "O 11.995 1.036 1.377", "O 1.650 0.866 2.857", "O 0.055 7.315 0.629", "O 0.717 4.840 10.933", "O 10.707 5.131 8.567", "O 10.601 7.834 2.248", "O 1.823 0.818 9.819", "O 9.334 3.616 10.416", "O 5.035 1.490 3.998", "O 6.886 3.386 4.763", "O 2.317 4.415 1.107", "O 2.749 11.955 1.114", "O 8.091 6.457 3.712", "O 1.759 5.284 5.887", "O 10.425 10.489 6.590", "O 11.311 1.678 4.163", "O 8.249 7.186 8.718", "O 12.200 8.669 4.503", "O 6.518 12.635 0.351", "O 4.139 5.492 2.970", "O 1.213 5.562 8.422", "O 3.672 7.947 1.642", "O 10.076 11.886 10.782", "O 9.619 1.275 0.186", "O 5.891 8.160 10.404", "O 9.058 0.381 5.062", "O 8.981 11.633 1.300", "O 12.034 4.127 1.230", "O 1.761 1.863 12.477", "O 1.107 9.773 1.664", "O 4.485 2.120 1.567", "O 0.351 11.781 4.946", "O 5.978 2.646 8.834", "O 9.569 3.923 4.934", "O 4.273 6.805 5.686", "O 2.396 10.246 11.515", "O 2.950 6.734 11.646", "O 10.876 9.404 0.041", "O 0.349 8.265 10.220", "O 11.580 2.301 11.105", "O 11.859 7.736 7.580", "O 7.638 0.960 2.621", "O 11.306 11.320 2.710"], "greatest_shear_stress_from_being_held_cubic_GPa": 2.2}, "network_in_r²SCAN": {"percent_of_atoms_by_their_number_of_bonds": {"In": {"4": 4, "5": 28, "6": 68}, "Y": {"5": 10, "6": 30, "7": 40, "8": 20}, "O": {"3": 13, "4": 86, "5": 1}}, "bonds'_quartiles_Å": {"In–O": [2.113, 2.169, 2.244], "Y–O": [2.252, 2.335, 2.413]}, "percent_of_linked_polyhedra_that_share": {"a corner": 62, "an edge": 36, "a face": 2}, "radius_of_a_cell's_widest_void_to_the_nuclei_Å": 2.3, "Bragg_strength": 0.27, "percent_of_crystal-like_atoms": 1, "mean_Bader_charges_e": {"In": 1.92, "Y": 2.25, "O": -1.32}}, "edge_states_in_HSE06": {"highest_filled": {"atoms_that_it_is_spread_over": 7, "percent_on": {"In": 6, "Y": 0, "O": 94}}, "lowest_empty": {"atoms_that_it_is_spread_over": 138, "percent_on": {"In": 41, "Y": 3, "O": 56}}}, "warnings_on_these_values": ["DD-PBE0's ε∞: coarse_field_mesh"], "values": {"gap, in eV": {"r²SCAN": 1.56, "TASK": 2.44, "HSE06": 2.49, "HISS": 3.35, "DD-PBE0": 3.17, "DD-RSH-CAM": 3.84}, "valence edge against a reference at the O atoms, in eV": {"r²SCAN": -10.62, "TASK": -11.16, "HSE06": -11.32, "HISS": -12.35, "DD-PBE0": -11.72, "DD-RSH-CAM": -12.45}, "conduction edge against a reference at the O atoms, in eV": {"r²SCAN": -9.07, "TASK": -8.72, "HSE06": -8.84, "HISS": -9.0, "DD-PBE0": -8.55, "DD-RSH-CAM": -8.6}, "electron's effective mass, in m₀": {"r²SCAN": 0.248, "TASK": 0.296, "HSE06": 0.261}, "optical permittivity ε∞": {"r²SCAN": 4.4, "DD-PBE0": 4.01}, "ions' part of the static permittivity": {"r²SCAN": 11.1}, "density, in g/cm³": {"r²SCAN": 6.63}, "mean In–O bond, in Å": {"r²SCAN": 2.187}, "mean Y–O bond, in Å": {"r²SCAN": 2.359}, "mean number of bonds of In": {"r²SCAN": 5.64}, "mean number of bonds of Y": {"r²SCAN": 6.7}, "mean number of bonds of O": {"r²SCAN": 3.88}}, "ageing_in_r²SCAN": {"trials": 330, "distinct_lower_forms_found,_summed_over_their_rounds": 0, "lower_forms_taken": 0, "each_cell's_fall_in_energy_eV": [0.0], "like_trials_afterwards_at_random_sites": 24, "falls_of_over_0.04_eV_in_those": []}, "note_on_the_runs": "A run of the ageing, or of its test, holds up to about 50 relaxations, of which only the longest gives the steps and atoms below. A figure in a warning there is one run's.", "run_times": ["anneals by molecular dynamics, and relaxations with a learned potential, and not DFT, 3 runs (150 atoms): 84 to 1,013 s each on one shared H100.", "r²SCAN relaxation of the atoms and the volume, in our DFT code (150 atoms): 158 s on 16 vCPUs (Intel Xeon).", "rough r²SCAN relaxations that age the cell, in our DFT code, 110 runs (149 to 151 atoms): 194 to 1,177 s each on 8 vCPUs (AMD EPYC, Intel Xeon).", "permittivities by perturbation theory, in r²SCAN and then DD-PBE0, in our DFT code (150 atoms): 85 s on one H100.", "single points in r²SCAN, TASK, HSE06, HISS, DD-PBE0, DD-RSH-CAM, with the search for lower states, in our DFT code (150 atoms): 2,928 s on 32 vCPUs (AMD EPYC).", "effective masses by perturbation theory, in r²SCAN, TASK and HSE06, in our DFT code (150 atoms): 654 s on 32 vCPUs (Intel Xeon).", "r²SCAN relaxations that test the cell's ageing, in our DFT code (151 atoms): 1,189 s on 16 vCPUs (AMD EPYC)."]}